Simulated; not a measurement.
{"formula": "Ca3Pt", "space_group": "Cmcm", "property": "orbital make-up of the electronic states", "method": {"name": "r²SCAN+rVV10, with Löwdin's projections of the states", "program": "our DFT code", "known_error": "In our tests on 61 crystals, our DFT code and VASP agreed within 0.05 eV on a centre and 1 point on a share nine times in ten, but another choice of orbitals often changes a share by 10 to 60% of itself, and typically moves a centre by 0.1 eV, or by 0.3 for an early metal's d and 0.7 for a metal's p."}, "notes": ["Our DFT code projects the states on free atoms' orbitals, made orthogonal by Löwdin's method, and our own script averages over energy, so counts and shares are approximate.", "A shell's centre is the mean energy of the middle 80% of its filled states, over all its element's atoms, and its marks are the means around their 10% and 90% points. Its count includes its share of the bonds, so a formally empty shell has one too.", "Energies are from the Fermi level, and states are counted down to −12 eV. A shell may have gaps between its marks, so its centre is a mean and needn't be a level. Weight in a distant band can pull a mark far out, and the centre too.", "Densities of states are of both spins, and are converged to about 5%, except beside narrow peaks and in dips. Those at the Fermi level are averaged over about 0.1 eV, so beside a steep edge they take in its tail.", "The empty d shell of Ca is projected on for the shares, and not for the counts.", "The d shell of Ca is wide enough to take in part of the neighbours' states, so its weight at the Fermi level can be too high.", "These states are calculated without spin–orbit coupling, which would split Pt 5d."], "caution": "Some of these results are doubtful; see the notes after them.", "structure": {"cell": {"a": 4.107, "b": 12.71, "c": 9.26}, "sites": [["Ca", "4c", 0, 0.0787, 0.25], ["Ca", "8f", 0, 0.349, 0.0658], ["Pt", "4c", 0, 0.7429, 0.25]], "relaxed_in": "r²SCAN+rVV10", "starting_structure": "a calculated one from the Alexandria database"}, "values": {"filled_shells": {"Pt 5d": {"electrons_per_atom": 9.5, "centre_eV": -3.15, "lower_mark_eV": -3.4, "upper_mark_eV": -2.8}}, "states_at_the_fermi_level_per_eV_per_atom": 0.45, "mean_states_per_eV_per_atom_in_ranges_from_the_fermi_level": {"−1.5 to 0 eV": 0.46, "−0.3 to 0 eV": 0.48, "0 to 0.3 eV": 0.61, "0 to 1.5 eV": 0.97}, "shares_at_the_fermi_level_percent": {"Ca 3d": 52, "Pt 5d": 4, "the rest": 44}, "states_at_the_fermi_level_per_eV_per_atom_of_its_element": {"Ca 3d": 0.32, "Pt 5d": 0.066}}, "ground_state": {"method": "r²SCAN+rVV10", "program": "our DFT code", "energy_above_hull_meV_per_atom": 11, "magnetic_order": "none"}, "notes_on_the_results": {"notes": ["Within 1.5 eV of the Fermi level the density of states, per eV and atom and averaged over about 0.1 eV, is highest (1.19) at +1.30 eV. Within 1.5 eV of the Fermi level it is lowest (0.25) at −1.00 eV.", "The rest of the states lies in shells that aren't named, such as most elements' outer s, or in no orbital, as between the atoms. At the Fermi level it is so large that the named shells are a poor description. Most metals' empty p shells aren't projected on, so their neighbours' counts and shares take in part of that weight.", "The remaining notes are on the crystal's structure and ground state.", "Another structure of this formula, one built by analogy with a form of Ca₃Pd, in space group Pnma, lies 6 meV per atom below the crystal."]}, "run_times": {"this_property": ["Our DFT code, r²SCAN+rVV10 single point with density of states, 2 runs (8 atoms, 324 k-points, 2,023-point k-mesh for the density of states): 30 s each on 16 vCPUs (AMD EPYC).", "Of these, the runs added for the analysis of the shells (methods run: r²SCAN+rVV10) used 8.0 vCPU-minutes.", "Of these, the runs added for the analysis of the Fermi level (methods run: r²SCAN+rVV10) used 8.0 vCPU-minutes.", "A calculation may also rest on runs that weren't added for it."]}}